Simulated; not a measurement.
{"formula": "RhIrGaAl", "space_group": "F-43m", "property": "relaxed structure and formation energy", "method": {"name": "r²SCAN", "program": "our DFT code", "known_error": "On alloys and other crystals with few anions or none in our tests, it missed measured formation enthalpies by 0.05 eV per atom and volumes by 1.5% on average. Its competing phases and elements may have used any of our builds. Put on one zero, their energies agreed within 0.13 meV per atom in nine of ten, but about one magnetic run in fifty ended in another state."}, "notes": ["A learned potential took the relaxation's first steps, and DFT finished it. No distortion of lower symmetry was looked for, except any that an order of spins or orbitals brings, so the crystal may be unstable against one.", "The values with spin–orbit coupling rest on a further run, with no atom moved. All the others leave it out. In our tests on six compounds, our DFT code and VASP differed by 0.01 eV per atom on average in the coupling's effect on the formation energy.", "The hull is built from a list of measured and predicted phases of these elements, in the same method. Most of those were relaxed by a learned potential and then loosely by DFT, which in a few left the potential's cell as it was.", "In our tests the cohesive energies of 22 transition metals missed by 0.4 eV per atom on average, and a compound carries its elements' errors in proportion.", "The states at the Fermi level are averaged over about 0.1 eV.", "The formation energy is relative to fcc Rh, fcc Ir, α-Ga and fcc Al.", "Our list of phases has no other structure of this formula, so none was compared."], "structure": {"cell": {"a": 5.999}, "sites": [["Rh", "4a", 0, 0, 0], ["Ir", "4b", 0.5, 0.5, 0.5], ["Ga", "4c", 0.25, 0.25, 0.25], ["Al", "4d", 0.75, 0.75, 0.75]], "relaxed_in": "r²SCAN", "before_relaxation": {"source": "a calculated one from the Alexandria database", "space_group": "F-43m", "cell": {"a": 6.057}, "sites": [["Rh", "4a", 0, 0, 0], ["Ir", "4b", 0.5, 0.5, 0.5], ["Ga", "4c", 0.25, 0.25, 0.25], ["Al", "4d", 0.75, 0.75, 0.75]]}}, "values": {"formation_energy_eV_per_atom": -0.841, "energy_above_hull_meV_per_atom": 41, "cohesive_energy_eV_per_atom": 5.59, "band_gap_eV": 0.0, "states_at_fermi_level_per_eV_per_atom": 0.34, "unenhanced_sommerfeld_coefficient_mJ_per_K2_per_mol_of_atoms": 0.81, "density_g_per_cm3": 12.05, "volume_Å3_per_atom": 13.49, "magnetic_order": "none", "formation_energy_with_spin_orbit_eV_per_atom": -0.826, "band_gap_with_spin_orbit_eV": 0.0, "states_at_fermi_level_with_spin_orbit_per_eV_per_atom": 0.35, "dimensions_of_bonding": 3, "is_polar": false, "nearest_neighbours_Å": {"Ir–Al": 2.6, "Ir–Ga": 2.6, "Rh–Ga": 2.6}, "neighbours": {"Rh": "4 Ga at 2.60 Å, 4 Al at 2.60 Å and 6 Ir at 3.00 Å", "Ir": "4 Ga at 2.60 Å, 4 Al at 2.60 Å and 6 Rh at 3.00 Å", "Ga": "4 Rh at 2.60 Å, 4 Ir at 2.60 Å and 6 Al at 3.00 Å", "Al": "4 Ir at 2.60 Å, 4 Rh at 2.60 Å and 6 Ga at 3.00 Å"}, "lowest_mixture_of_other_formulas": [{"formula": "IrAl", "space_group": "Pm-3m", "share_of_atoms": 0.5, "formation_energy_eV_per_atom": -1.037, "structure_is_from": "the Materials Project"}, {"formula": "RhGa", "space_group": "Pm-3m", "share_of_atoms": 0.5, "formation_energy_eV_per_atom": -0.727, "structure_is_from": "the Materials Project"}], "energy_above_that_mixture_meV_per_atom": 41}, "notes_on_the_results": {"notes": ["No lower state came from starting with parallel spins."]}, "run_times": {"relaxation_and_ground_state": ["The learned potential PET-MAD, first guess at the structure, which DFT may not use (4 atoms): 11 s on 4 vCPUs (AMD EPYC).", "Our DFT code, r²SCAN single point, 4 runs (4 atoms): from 4 s (9×9×9 k-mesh, light settings) to 6 s (9×9×9 k-mesh, spin-polarised, light settings) on 4 vCPUs (AMD EPYC), summing to 21 s.", "Our DFT code, r²SCAN relaxation, 2 runs (4 atoms, 4 steps): 8 s (9×9×9 k-mesh) and 17 s (16×16×16 k-mesh) on 4 vCPUs (AMD EPYC).", "Our DFT code, r²SCAN single point with band energies (4 atoms, 9×9×9 k-mesh, bands at 145 k-points): 8 s on 4 vCPUs (AMD EPYC).", "Our DFT code, r²SCAN single point with density of states (4 atoms, 14×14×14 k-mesh): 10 s on 4 vCPUs (AMD EPYC).", "Our DFT code, r²SCAN+SOC single point with density of states (4 atoms, 14×14×14 k-mesh): 13 s on 16 vCPUs (AMD EPYC).", "Together these used 8.5 vCPU-minutes."]}}